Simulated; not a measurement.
{"formula": "CrSnS2", "space_group": "C2/m", "property": "band gap", "method": {"name": "HSE06, without phonons or spin–orbit coupling", "program": "dft", "known_error": "In our tests HSE06 left no gap in two magnets that are measured to have one of about 1 eV or more."}, "notes": ["The calculation keeps the crystal's symmetry, so it could miss a gap that needs orbitals or charges to order, or atoms to pair.", "The remaining notes are on the crystal's structure and ground state.", "Without a U, r²SCAN can turn an insulating sulfide or selenide with moments into a metal, as r²SCAN did GaV₄S₈ in our tests, though most such metals had no gap in HSE06 either.", "r²SCAN can give a metal moments that are too large, or that the real one lacks, and can choose the wrong order."], "caution": "The crystal's structure or ground state is in some doubt; see the notes after the results.", "values": {"band_gap_eV": 0.0}, "structure": {"cell": {"a": 5.95, "b": 3.471, "c": 8.324, "beta": 103.74}, "sites": [["Cr", "2a", 0, 0, 0], ["Sn", "2d", 0, 0.5, 0.5], ["S", "4i", 0.3887, 0, 0.1614]], "relaxed_in": "r²SCAN", "starting_structure": "a calculated one from the Alexandria database"}, "ground_state": {"method": "r²SCAN", "program": "dft", "energy_above_hull_meV_per_atom": 39, "band_gap_eV": 0.0, "band_gap_with_spin_orbit_eV": 0.0, "magnetic_order": "antiferromagnetic"}, "notes_on_the_results": {"notes": ["The remaining notes are on the crystal's structure and ground state.", "The crystal's structure is within 0.1 Å of space group R-3m.", "The crystal's relaxation began in space group C2/c with 8 atoms in the primitive cell, and ended within 0.03 Å of the higher symmetry of space group C2/m.", "In its magnetic order, a distortion shifts atoms by up to 0.03 Å, which is averaged out in the structure that is given."]}, "run_times": {"this_property": ["HSE06 single point with band energies (16 atoms, 60 k-points, bands at 7 k-points, spin-polarised): 3.1 min on 16 vCPUs (Intel Xeon).", "HSE06 single point with band energies (16 atoms, 60 k-points, bands at 7 k-points, spin-polarised): 63 s on 32 vCPUs (AMD EPYC).", "PBEsol+U single point, 6 runs (16 atoms, 10 k-points, spin-polarised): 7 to 14 s each on 4 vCPUs (Intel Xeon), summing to 72 s.", "PBEsol+U search for the lowest filling of the orbitals (16 atoms, 10 k-points, spin-polarised, light settings): 10 s on 4 vCPUs (Intel Xeon).", "Together these used 89 vCPU-minutes."]}}